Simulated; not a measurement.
{"formula": "Ca8Ag2Bi", "space_group": "C2/m", "property": "optical response and colour of a metal", "method": {"name": "r²SCAN", "program": "dft", "known_error": "In our tests on 21 metals, its reflectance near 633 nm missed the measured one by 4 percentage points in the median, but by 19 to 28 in copper, TiN and AuAl₂, and in an earlier test by 38 in VN."}, "notes": ["The spectrum is that of independent particles, without local fields or spin–orbit coupling. The free electrons' damping isn't calculated, but taken as 0.1 eV. The transitions between bands are smeared by 0.1 eV, and their lifetimes, which would smooth peaks and dips, are left out.", "A reflectance is a flat surface's at normal incidence, and the colour is that of its mirror reflection in daylight. They and ε are means over polarisations. The film is free-standing and has that mean ε, and the sunlight is AM1.5G. The sphere is far smaller than the wavelength, and a value for a range is a mean over photon energy.", "The lowest plasmon is taken as the first energy at which ε₁ rises through zero with an ε₂ under 2, or under 5 if that zero is sharp. The strongest peak of energy loss can lie far higher. Over 8 eV ε₁ often grazes zero, so the plasmon can be many eV wide, and another zero could have counted. Its energy hasn't been tested against measurement."], "values": {"unscreened_plasma_energy_of_free_electrons_eV": 2.46, "least_unscreened_plasma_energy_over_polarisations_eV": 2.18, "polarisation_of_plasmon_and_onset": "in the direction in which the crystal conducts best", "lowest_plasmon_eV": 9.95, "interband_onset_eV": null, "reflectance_percent": {"450 nm": 47, "550 nm": 54, "633 nm": 63, "650 nm": 64}, "permittivity_at_633_nm": {"ε1": -7.2, "ε2": 8.7}, "interband_ε2": {"0.5 eV": 62, "0.75 eV": 44, "1 eV": 30, "1.25 eV": 23, "1.5 eV": 16, "2 eV": 8.2, "3 eV": 5.0, "5 eV": 2.7}, "plasmonic_quality_−ε1/ε2_at_633_nm": 0.83, "colour_CIELAB": {"L*": 79, "a*": 5, "b*": 8, "C*": 10}, "sunlight_absorbed_by_an_opaque_piece_percent": 39, "daylight_through_a_10_nm_film_percent": 49, "width_of_hyperbolic_range_eV": 0.0, "absorption_of_a_small_sphere_in_water_um2_per_um3": {"400 to 700 nm": 39, "700 to 1350 nm": 6.7}, "mean_interband_ε2_from_800_to_2500_nm": 33}, "structure": {"cell": {"a": 9.449, "b": 14.168, "c": 5.746, "beta": 104.97}, "sites": [["Ca", "4g", 0, 0.2375, 0], ["Ca", "4i", 0.3803, 0, 0.1941], ["Ca", "8j", 0.2013, 0.1307, 0.5913], ["Ag", "4h", 0, 0.3135, 0.5], ["Bi", "2a", 0, 0, 0]], "relaxed_in": "r²SCAN", "starting_structure": "a calculated one from the Alexandria database"}, "ground_state": {"method": "r²SCAN", "program": "dft", "energy_above_hull_meV_per_atom": 105, "magnetic_order": "none"}, "notes_on_the_results": {"notes": ["The free electrons' plasma energy is 2.46 eV (2.7 at 28° from a, 2.5 along b and 2.2 at 43° from c). The plasmon is given for light polarised in the direction in which the crystal conducts best. That polarisation's ε₁ first rises through zero at 5.33 eV, but with an ε₂ of 2.8 that is too damped to count as a plasmon. With such a loss a zero counts only if its width is under a fifth of its energy, and this one's width is 5.07 eV. The lowest zero that is sharp, or has little loss, is the plasmon at 9.95 eV.", "For light polarised in the direction in which the crystal conducts best, the ε₂ of the transitions between bands is already over 1 at 0.3 eV, the lowest energy that is looked at, so no onset is given. A clear window, in which it stays under 1 just above the plasmon, is looked for only where the plasmon lies under 5 eV.", "At 633 nm, depending on the polarisation, the reflectance runs from 59 to 67%, a contrast of 8 points.", "The absorption of a small sphere of it in water has no strong, clear peak between 0.5 and 5 eV. The sphere's plasmon needs ε₁ near −3.5 and a small ε₂.", "From 5.01 eV to 6.11 eV, ε₁ is negative for one polarisation and positive for another, and that is the widest of several such stretches. But to count as hyperbolic it has to be larger in size than ε₂ in both, and no such range is 0.05 eV wide. Within that stretch it comes nearest at 5.84 eV, where ε is −0.74 + 2.7i along c and 0.61 + 3.2i along b."]}, "run_times": {"this_property": ["r²SCAN single point with independent-particle optics (11 atoms, 175 k-points, 207 bands, k·p interpolation between the k-points): 66 s on 16 vCPUs (Intel Xeon)."]}}